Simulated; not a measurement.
{"formula": "BaPdGaSn", "space_group": "R3m", "property": "electric field gradients and quadrupole couplings", "method": {"name": "r²SCAN", "program": "our DFT code", "known_error": "In our tests on 74 crystals, 83 quadrupole couplings of various elements lay typically 10% from the measured ones, and within 25% four times in five, though small ones can be far off."}, "notes": ["The gradients are for atoms at rest. Vzz is the tensor's principal value of largest size. A coupling is the size of eQVzz/h, for the isotope's tabulated quadrupole moment Q (Stone, IAEA, INDC(NDS)-0833, 2021).", "Spin–orbit coupling is left out, which can move the gradients at and beside Sn. In our tests it moved some heavy elements' by next to nothing, and Bi's in Bi₂Se₃ by over half.", "The gradient at Pd is what is left of large parts that cancel. In our repeats of gradients over 0.3 × 10²¹ V/m² that passed our other checks, our DFT code's and VASP's sizes differed by over a quarter at 3 of 36 sites of Pd and 12 of 55 of Pt."], "caution": "Some of these results are doubtful; see the notes after them.", "structure": {"cell": {"a": 4.458, "c": 18.761}, "sites": [["Ba", "3a", 0, 0, 0], ["Pd", "3a", 0, 0, 0.188], ["Ga", "3a", 0, 0, 0.5448], ["Sn", "3a", 0, 0, 0.799]], "relaxed_in": "r²SCAN", "starting_structure": "a calculated one from the Alexandria database"}, "values": {"sites": {"Ba": {"Vzz_1e21_V_per_m2": -8.37, "asymmetry": 0.0, "isotope": "137Ba", "quadrupole_coupling_size_MHz": 47.8, "highest_NQR_line_MHz": 23.9}, "Pd": {"Vzz_1e21_V_per_m2": 5.65, "asymmetry": 0.0, "isotope": "105Pd", "quadrupole_coupling_size_MHz": 90.1, "highest_NQR_line_MHz": 27.0}, "Ga": {"Vzz_1e21_V_per_m2": 6.3, "asymmetry": 0.0, "Vzz_axis": "along c", "isotope": "69Ga", "quadrupole_coupling_size_MHz": 26.1, "highest_NQR_line_MHz": 13.0}, "Sn": {"Vzz_1e21_V_per_m2": -3.33, "asymmetry": 0.0}}}, "ground_state": {"method": "r²SCAN", "program": "our DFT code", "energy_above_hull_meV_per_atom": 76, "magnetic_order": "none"}, "notes_on_the_results": {"notes": ["By Löwdin's projections, Ga's p orbital along the axis of Vzz holds 0.70 electrons, and the two across it 0.76 each on average. These counts move charge from anions to cations, so they compare only between sites with like neighbours, and to about 0.03 electron. In our tests an imbalance of under 0.2 electron followed the gradient poorly.", "At Ba, Pd and Sn, a coarser mesh of k-points may change the gradient by up to a quarter, or by 0.04 × 10²¹ V/m² where it is small."]}, "run_times": {"this_property": ["Our DFT code, r²SCAN single point with electric field gradients (4 atoms, 10,584 k-points): 30 s on 16 vCPUs (AMD EPYC).", "Our DFT code, r²SCAN single point with electric field gradients (4 atoms, 4,000 k-points): 34 s on 4 vCPUs (AMD EPYC).", "Our DFT code, r²SCAN single point (4 atoms, 2,646 k-points): 35 s on 4 vCPUs (AMD EPYC).", "Together these used 13 vCPU-minutes."]}}